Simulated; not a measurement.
{"formula": "LiCoC4O4", "space_group": "P-43m", "property": "spin–orbit splittings at the band edges", "method": {"name": "r²SCAN with spin–orbit coupling", "program": "dft", "known_error": "In our tests on 11 semiconductors with no atom heavier than tellurium, r²SCAN's split-off energies were typically 5% under the measured ones (in Carrier and Wei, arXiv:cond-mat/0403409), while its gaps are usually too narrow, and its spin splittings have had only one test against measurement (Sakano et al., arXiv:1205.3005)."}, "notes": ["The bands, and so the gap, were made self-consistent with spin–orbit coupling, with no atom moved.", "The remaining notes are on the crystal's structure and ground state.", "The gap in r²SCAN is typically 20 to 30% too narrow, by our tests."], "structure": {"cell": {"a": 5.56}, "sites": [["Li", "1a", 0, 0, 0], ["Co", "1b", 0.5, 0.5, 0.5], ["C", "4e", 0.3202, 0.3202, 0.3202], ["O", "4e", 0.1994, 0.1994, 0.1994]], "relaxed_in": "r²SCAN", "starting_structure": "a calculated one from the Materials Project"}, "values": {"r²SCAN_gap_without_the_coupling_eV": 4.43, "r²SCAN_gap_with_the_coupling_eV": 4.41, "valence_top_at": "X", "conduction_bottom_at": "X", "valence_spin_splitting_meV": 0, "valence_spin_splitting_coefficient_α_eV_Å": "under 0.05", "conduction_spin_splitting_meV": 4, "conduction_spin_splitting_coefficient_α_eV_Å": "under 0.05"}, "ground_state": {"method": "r²SCAN", "program": "dft", "energy_above_hull_meV_per_atom": 338, "magnetic_order": "none"}, "notes_on_the_results": {"notes": ["Without the coupling, the valence edge at X has three levels within 176 meV. With it, the second pair of levels there lies 16 meV lower than the first, and the third 184 meV lower. The closest fit to one threefold level has a split-off energy of 23 meV. That doesn't count as a value, since unrelated levels can fit so small an energy by chance.", "Without the coupling, the conduction edge isn't a threefold level that lies clear of the other bands, so it gets no split-off energy.", "Spins at the valence edge: the band's two branches lie within 1 meV of each other. Near X they have no splitting that is linear in k, or one with a coefficient under 0.05 eV Å.", "Spins at the conduction edge: the band's two branches lie 3.9 meV apart. The edge lies 0.047 Å⁻¹ from X, where time reversal makes them meet, and under 1 meV lower than the band there. Near X they have no splitting that is linear in k, or one with a coefficient under 0.05 eV Å. The fit gives about 0.039, which is too small to be resolved here."]}, "run_times": {"this_property": ["r²SCAN+SOC single point with band energies (10 atoms, 54 k-points, with a search for the band edges over many further k-points): 12 s on 16 vCPUs (AMD EPYC)."]}}